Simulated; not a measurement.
{"title": "Si₂H₆(g) → Si₂H₅* + H*, at an adatom and the nearest rest atom (bare Si and bare Si) on Si(111)-2×2 with adatoms", "sort": "dissociative adsorption", "process": "epitaxy on Si from the vapour, or its doping, pretreatment or contamination", "equation": "Si₂H₆(g) → Si₂H₅* + H*", "surface": "Si(111)-2×2 with adatoms: one adatom over a second-layer atom (the T4 site) and one rest atom in each 2×2 unit, as a model of the clean face's larger reconstruction. It is clean. The site is an adatom and the nearest rest atom (Si and Si), which are bare. In the equation, * marks a group on the surface.", "molecules": ["disilane"], "series": [{"series": "dissociative adsorption, as the face changes (reaction: Si₂H₆(g) → Si₂H₅* + H*; crystal: Si; cover of the other sites: none)", "what_changes": "the face", "here": "(111)-2×2 with adatoms, at an adatom and the nearest rest atom (bare Si and bare Si)"}, {"series": "dissociative adsorption, as the reaction changes (crystal: Si; face: (111)-2×2 with adatoms; cover of the other sites: none; at an adatom and the nearest rest atom (bare Si and bare Si))", "what_changes": "the reaction", "here": "Si₂H₆(g) → Si₂H₅* + H*"}, {"series": "dissociative adsorption, as the crystal changes (reaction: Si₂H₆(g) → Si₂H₅* + H*; face: (111)-2×2 with adatoms; cover of the other sites: none; site: an adatom and the nearest rest atom)", "what_changes": "the crystal", "here": "Si, at an adatom and the nearest rest atom (bare Si and bare Si)"}], "method": {"slab": "The slab has 8 atomic layers, and was built at the bulk's r²SCAN+rVV10 lattice constants. Its lowest two layers are held, as is the underside's ending of H. The top's reconstruction and cover were chosen, and weren't tested against others. For this record DFT relaxed all but the 36 held atoms of the slab's 111 (Si₉₉H₁₂), in a periodic cell of 13.31 by 13.31 Å at 60° (1.54 nm²) that is 30 Å high.", "dft": "Plane-wave PAW DFT in our DFT code, with a cutoff of 510 eV (around which the plane waves fade out), a 2×2 mesh of k-points shifted from Γ by 0.5 and 0.5 of a step, Gaussian smearing of 0.02 eV and a dipole correction. Each gas is one molecule in a box, at the same cutoff. Structures were converged on r²SCAN+rVV10's own forces, to 0.03 eV/Å unless a doubt says otherwise, by our optimiser, in which a learned potential only chooses the next point. Each energy is then a single point with a search for lower electronic states, magnetic ones included. The values in HSE06-D3(BJ), rev-vdW-DF2 and RPBE are such single points on r²SCAN+rVV10's structures, and not those methods' own minima or saddles. RPBE has no dispersion term, so can put a state that dispersion binds, as it does a large adsorbed molecule, far too high.", "search": "Paths were searched with the potential PET-MAD (PET-MAD-S 1.6, learned from r²SCAN without spin), with D3(BJ) added. From 4 choices of reacting atoms it relaxed 110 poses with the bonds half made, tried to climb from 19 of them to saddles, and drove the bonds from 10 other starts, and found 14 paths, repeats included. The choices were of these sorts: Si₂H₅ goes to the Si adatom and H to the Si rest atom; Si₂H₅ goes to the Si rest atom and H to the Si adatom. 4 of the lowest paths were then tried in DFT. The record gives one that runs downhill from the gas if there is one, and otherwise the lowest, preferring those without side reactions. Each saddle has a negative curvature in DFT, and was followed down on both sides. A lower path, or another reaction altogether, may exist. Any barrier between the gas and the path's start wasn't searched for in DFT.", "zero_point_terms": "They are harmonic, from the vibrations of 17 atoms at and around the reacting bonds, with all the others held. Each is for r²SCAN+rVV10's own states, and needn't suit a method whose value is between others.", "warnings": "The optimiser's points go through the program's interface for dynamics, which can warn of a trajectory's energy whenever the search jumps to an unrelated structure. A real change of electronic state at a given structure shows against its single point, and is then listed as a doubt."}, "known_errors": ["This sort of step missed our check against measurements. Against 3 measured activation energies of hydrides' and HCl's sticking on Si(001) and Ge(001), with zero-point terms added and the lowest of our mechanisms for each, r²SCAN+rVV10 was off by 0.33 eV on average (98% of their mean size), and too low in each. On the same structures the error was 0.26 eV (77%) in HSE06-D3(BJ), 0.21 eV (62%) in rev-vdW-DF2, 0.19 eV (57%) in RPBE. An apparent activation energy of sticking is only a rough measure of the saddle's energy from the gas.", "In 94 random steps of this kind, a second search with two to four times the tries found a path more than 0.1 eV lower, or one with no barrier, in 6, where barriers averaged 1.0 eV. Six slower ones hadn't ended, and neither search can find a mechanism that wasn't among its routes.", "On our structures, mostly of non-metals, VASP's single points repeated 133 of r²SCAN+rVV10's barriers to 0.008 eV on average (1% of their mean size), and 159 reaction energies to 0.012 eV (1%). A finer k-mesh moved such values by under 0.01 eV on average (under 1%), and by 0.17 eV at most.", "Energies are electronic ones, extrapolated to no smearing, with no zero-point, thermal or entropy terms and no spin–orbit coupling. They hold for this slab and coverage, and the slab's size wasn't varied for this case."], "doubts": ["Some of these results are doubtful; see the notes after them."], "reacting_bonds": {"site_and_mechanism": "Si₂H₅ goes to the Si rest atom and H to the Si adatom", "bonds_to_form": ["Si113–Si3", "H114–Si110"], "bonds_to_break": ["Si113–H114"]}, "outcome": "One saddle was found on the path.", "values": [{"quantity": "barrier", "definition": "The energy of the saddle less that of the path's start.", "eV": null}, {"quantity": "saddle's energy from the gas", "definition": "The energy of the saddle less that of the reactants apart. It's negative where the saddle lies below the gas's level.", "eV": null}, {"quantity": "reverse barrier", "definition": "The energy of the saddle less that of the path's end.", "eV": null}, {"quantity": "largest rise", "definition": "Each method's own largest rise from one state to a later one, between the reactants and the products, among the states that it calculated. In r²SCAN+rVV10 it's from the path's start to the saddle.", "eV": null}, {"quantity": "adsorption energy", "definition": "The energy of the path's start less that of the reactants apart. It's negative where the gas binds, before it reacts. Only places near the reacting sites were searched.", "eV": {"r²SCAN+rVV10": -0.36, "HSE06-D3(BJ)": -0.57, "rev-vdW-DF2": -0.38, "RPBE": 0.18}, "agreement": "The slab's 3 methods with dispersion agree on the sign, and span 0.21 eV, or 58% of r²SCAN+rVV10's value. RPBE, without dispersion, has the opposite sign to r²SCAN+rVV10.", "zero_point_term_to_add_eV": {"r²SCAN+rVV10": 0.03}}, {"quantity": "reaction energy", "definition": "The energy of the path's end less that of the reactants apart. It's negative where the step releases energy. The product is the minimum in which this path ends, and may not be the lowest.", "eV": {"r²SCAN+rVV10": -2.09, "HSE06-D3(BJ)": -2.39, "rev-vdW-DF2": -1.89, "RPBE": -1.3}, "agreement": "The slab's 3 methods with dispersion agree on the sign, and span 0.50 eV, or 24% of r²SCAN+rVV10's value. RPBE, without dispersion, has the same sign as r²SCAN+rVV10.", "zero_point_term_to_add_eV": {"r²SCAN+rVV10": 0.05}}], "notes": ["No rate is given, since the barrier or the vibrations that were calculated don't support one.", "HSE06-D3(BJ)'s values are less sure, since the program warned of the saddle (dispersion reference change)."], "states": {"about": "All of these are r²SCAN+rVV10's, unless a key names another method. An atom's number is its place in the cell, and a bonded neighbour is any atom within about 1.3 times the sum of the covalent radii, which at a saddle can be a mere contact. Energies count from the surface before the step, with any arriving gas far away. An imaginary wavenumber is from DFT's curvature along a direction that the optimiser's model gave, so its size is a lower limit. Stiff vibrations are the harmonic ones above 1300 cm⁻¹, of the atoms around the reacting bonds alone. Bader's charges are left out where their basins were doubtful, and on a slab with covalent bonds between like atoms, where their signs can mislead. Löwdin's are on another scale, and are too positive by the electrons that their orbitals miss, as their mean shows. A slab's gap and edges are those of the whole thin slab at its k-points, surface states and underside included, so they aren't the material's own. Those points omit Γ, so they can overstate even the slab's gap, and serve only to compare states. Where a molecule has no bound empty level, its LUMO is a state of its box. The dipole is the whole cell's, and is positive where its positive end is on top.", "in_order": [{"state": "the surface before the step", "is": "a minimum", "bonded_neighbours_Å": {"Si3": "Si15 2.35, Si17 2.35, Si14 2.35", "Si110": "Si16 2.40, Si2 2.46, Si4 2.47, Si6 2.47"}, "loewdin_charges_e": {"Si3": -0.18, "Si110": 0.15, "mean of all atoms": 0.04}, "gap_eV": {"r²SCAN+rVV10": 0.8, "HSE06-D3(BJ)": 1.12}, "band_edges_from_the_vacuum_eV": {"r²SCAN+rVV10": {"highest_filled": -5.12, "lowest_empty": -4.32}, "HSE06-D3(BJ)": {"highest_filled": -5.25, "lowest_empty": -4.12}}, "dipole_e_Å": -0.23}, {"state": "the arriving gas", "is": "a molecule of Si₂H₆", "lengths_Å": {"Si113–H114": 1.48}, "stiff_vibrations_per_cm": [2209, 2214, 2215, 2216, 2224, 2225], "bonded_neighbours_Å": {"Si113": "H116 1.48, H115 1.48, H114 1.48, Si112 2.34", "H114": "Si113 1.48"}, "loewdin_charges_e": {"Si113": 0.4, "H114": -0.07, "mean of all atoms": 0.05}, "homo_lumo_gap_eV": {"r²SCAN+rVV10": 7.19, "HSE06-D3(BJ)": 7.45}}, {"state": "the path's start", "is": "a minimum", "energy_eV": -0.36, "lengths_Å": {"Si113–Si3": 3.48, "H114–Si110": 3.3, "Si113–H114": 1.49}, "stiff_vibrations_per_cm": [2167, 2177, 2183, 2191, 2195, 2203], "bonded_neighbours_Å": {"Si3": "Si14 2.34, Si15 2.35, Si17 2.35", "Si110": "Si16 2.41, Si6 2.47, Si2 2.47, Si4 2.47", "Si113": "H114 1.49, H115 1.49, H116 1.49, Si112 2.34", "H114": "Si113 1.49"}, "loewdin_charges_e": {"Si3": -0.17, "Si110": 0.16, "Si113": 0.38, "H114": -0.08, "mean of all atoms": 0.04}, "gap_eV": {"r²SCAN+rVV10": 0.73, "HSE06-D3(BJ)": 1.06}, "dipole_e_Å": -0.33}, {"state": "the saddle", "is": "a saddle", "energy_eV": 0.27, "lengths_Å": {"Si113–Si3": 2.71, "H114–Si110": 1.84, "Si113–H114": 1.69}, "angles_deg": {"H114–Si113–Si3": 79, "Si113–H114–Si110": 164}, "imaginary_wavenumber_per_cm": 330, "stiff_vibrations_per_cm": [2043, 2160, 2166, 2173, 2186], "bonded_neighbours_Å": {"Si3": "Si17 2.34, Si14 2.34, Si15 2.37, Si113 2.71", "Si110": "H114 1.84, Si6 2.41, Si2 2.42, Si16 2.54, Si4 2.86", "Si113": "H115 1.49, H116 1.51, H114 1.69, Si112 2.35, Si3 2.71", "H114": "Si113 1.69, Si110 1.84"}, "loewdin_charges_e": {"Si3": -0.06, "Si110": 0.17, "Si113": 0.35, "H114": -0.12, "mean of all atoms": 0.04}, "gap_eV": {"r²SCAN+rVV10": 0.57, "HSE06-D3(BJ)": 0.85}, "dipole_e_Å": -0.3}, {"state": "the path's end", "is": "a minimum", "energy_eV": -2.09, "lengths_Å": {"Si113–Si3": 2.35, "H114–Si110": 1.5, "Si113–H114": 4.37}, "stiff_vibrations_per_cm": [2120, 2169, 2179, 2194, 2204, 2212], "bonded_neighbours_Å": {"Si3": "Si15 2.34, Si17 2.34, Si14 2.34, Si113 2.35", "Si110": "H114 1.50, Si2 2.45, Si6 2.45, Si4 2.45, Si16 2.68", "Si113": "H116 1.49, H115 1.49, Si112 2.34, Si3 2.35", "H114": "Si110 1.50"}, "loewdin_charges_e": {"Si3": 0.02, "Si110": 0.24, "Si113": 0.24, "H114": -0.05, "mean of all atoms": 0.04}, "gap_eV": {"r²SCAN+rVV10": 0.71, "HSE06-D3(BJ)": 1.02}, "dipole_e_Å": -0.09}]}, "structures": {"about": "Positions in Å of the reacting groups and the atoms that hold them, with the vacuum along +z. The slab is periodic in its plane, so two bonded atoms may be printed a cell apart. The minima and saddles are r²SCAN+rVV10's.", "the path's start": "Si2 8.93 0.10 17.58; Si3 5.55 1.92 18.11; Si4 12.09 1.92 17.57; Si6 8.93 3.75 17.58; Si14 6.59 0.11 17.05; Si15 3.46 1.93 17.05; Si16 9.98 1.93 16.45; Si17 6.59 3.73 17.05; Si110 9.98 1.93 18.86; Si112 4.28 1.81 21.36; Si113 6.32 2.97 21.34; H114 7.43 2.07 20.95; H115 6.30 4.14 20.43; H116 6.62 3.48 22.71; H117 4.47 0.39 20.99; H118 3.69 1.84 22.73; H119 3.27 2.41 20.45", "the saddle": "Si2 8.93 0.09 17.55; Si3 5.67 1.93 17.96; Si4 12.07 1.92 17.62; Si6 8.93 3.76 17.54; Si14 6.63 0.04 16.98; Si15 3.46 1.93 17.11; Si16 10.02 1.93 16.49; Si17 6.63 3.81 16.95; Si110 9.56 1.93 18.99; Si112 4.39 1.44 21.16; Si113 6.45 2.36 20.53; H114 7.92 1.91 19.82; H115 6.36 3.83 20.33; H116 7.20 2.19 21.83; H117 4.45 -0.04 20.95; H118 4.02 1.67 22.59; H119 3.29 1.96 20.29", "the path's end": "Si2 9.01 0.18 17.65; Si3 5.55 1.93 17.78; Si4 11.99 1.92 17.65; Si6 9.01 3.67 17.65; Si14 6.68 0.02 17.04; Si15 3.34 1.93 17.01; Si16 9.99 1.92 16.39; Si17 6.68 3.82 17.01; Si110 9.99 1.92 19.07; Si112 3.62 1.46 21.19; Si113 5.62 2.08 20.12; H114 9.96 1.93 20.57; H115 5.91 3.50 20.46; H116 6.74 1.25 20.64; H117 3.54 -0.02 21.33; H118 3.57 2.06 22.55; H119 2.44 1.93 20.42"}, "notes_on_the_results": {"doubts": ["Another proposed path, which might be lower, came to nothing in DFT. It reacted in another way first."]}, "run_times": ["relaxations with the learned potential PET-MAD and D3(BJ) (111 atoms): 31 s on 8 vCPUs (AMD EPYC).", "search for the step's paths with the learned potential PET-MAD and D3(BJ) (119 atoms): 2,095 s on 16 vCPUs (AMD EPYC).", "r²SCAN+rVV10 relaxation in our DFT code, with the learned potential PET-MAD choosing the steps, 4 runs (111 to 119 atoms): 46 to 269 s each on 16 vCPUs (AMD EPYC).", "r²SCAN+rVV10 single point in our DFT code, with a search for lower electronic states, 7 runs (111 to 119 atoms): 126 to 295 s each on 16 vCPUs (AMD EPYC, Intel Xeon).", "r²SCAN+rVV10 relaxation of a molecule in our DFT code, with the learned potential PET-MAD choosing the steps (8 atoms): 16 s on 8 vCPUs (AMD EPYC).", "r²SCAN+rVV10 single point of a molecule in our DFT code, with a search for lower electronic states (8 atoms): 25 s on 8 vCPUs (AMD EPYC).", "r²SCAN+rVV10 search for saddles and their ends in our DFT code, with the learned potential PET-MAD choosing the steps (119 atoms): 8,465 s on 16 vCPUs (AMD EPYC).", "rev-vdW-DF2 single point of a molecule in our DFT code, with a search for lower electronic states (8 atoms): 11 s on 8 vCPUs (AMD EPYC).", "RPBE single point of a molecule in our DFT code, with a search for lower electronic states (8 atoms): 6 s on 8 vCPUs (AMD EPYC).", "HSE06-D3(BJ) single point of a molecule in our DFT code, with a search for lower electronic states (8 atoms): 13 s on 8 vCPUs (AMD EPYC).", "rev-vdW-DF2 single point in our DFT code, with a search for lower electronic states (111 atoms): 88 s on 16 vCPUs (AMD EPYC).", "RPBE single point in our DFT code, with a search for lower electronic states (111 atoms): 73 s on 16 vCPUs (AMD EPYC).", "HSE06-D3(BJ) single point in our DFT code, with a search for lower electronic states (111 atoms): 20 s on one H200.", "rev-vdW-DF2 single points on 3 structures in our DFT code, with a search for lower electronic states (119 atoms): 619 s on 16 vCPUs (Intel Xeon).", "RPBE single points on 3 structures in our DFT code, with a search for lower electronic states (119 atoms): 296 s on 16 vCPUs (AMD EPYC).", "HSE06-D3(BJ) single points on 3 structures in our DFT code, with a search for lower electronic states (119 atoms): 50 s on one H200.", "r²SCAN+rVV10 force constants by finite differences in our DFT code, 4 runs (111 to 119 atoms): 598 to 1,755 s each on 16 vCPUs (AMD EPYC).", "r²SCAN+rVV10 force constants by finite differences in our DFT code (8 atoms): 80 s on 8 vCPUs (AMD EPYC)."]}